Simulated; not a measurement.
{"formula": "Ca2MgBiSb", "space_group": "Cmc2_1", "property": "Seebeck coefficient against doping and temperature", "of": {"carriers": "holes"}, "method": {"name": "Boltzmann equation at a constant relaxation time, on HSE06's bands with spin–orbit coupling, as our own script fitted them to its levels and r²SCAN's", "program": "The DFT code and BoltzTraP2 26.3.1", "known_error": "In our tests on 16 doped crystals with gaps under 1 eV in r²SCAN, it missed 66 measured coefficients by 20 μV/K in the median, and nine in ten by under 70. Our checks add no k-points between the lines that a note describes, so a value can occasionally be off by several times what they show, above all where many bands cross near an edge, as in a supercell."}, "notes": ["Each mass is that of one parabolic band with as many holes and the same conductivity or Seebeck coefficient. Those are of the holes alone, and count the undoped crystal's own among them.", "The values without an axis are for grains of all orientations side by side.", "While one sign of carrier conducts, the coefficient depends on how the relaxation time changes with energy, and not on its length. The second set of values has scattering in proportion to the density of states, which in doped crystals missed measurements by more, nearly always falling short, and sometimes had the wrong sign.", "Doping only moves the Fermi level in the static crystal's bands, which is crude at 10²¹ per cm³. Phonon drag and polarons are left out, and whether the crystal can be so doped or so heated isn't calculated.", "The remaining notes are on the crystal's structure and ground state.", "The ground state's two gaps alone don't show whether spin–orbit coupling has inverted the bands.", "Without spin–orbit coupling, the gap in r²SCAN+rVV10 of a compound of Pb, Bi or Po can be far wider than the real one, as it is in PbTe and Bi₂Te₃.", "With spin–orbit coupling a gap in r²SCAN+rVV10 is usually too narrow, unless the bands are inverted, so it needn't be nearer the real one than the gap without."], "caution": "Some of these results are doubtful; see the notes after them.", "structure": {"cell": {"a": 4.685, "b": 17.576, "c": 7.301}, "sites": [["Ca", "4a", 0, 0.0218, 0], ["Ca", "4a", 0, 0.1953, 0.3023], ["Mg", "4a", 0, 0.4012, 0.1681], ["Bi", "4a", 0, 0.1784, 0.777], ["Sb", "4a", 0, 0.4356, 0.7814]], "relaxed_in": "r²SCAN+rVV10", "starting_structure": "a calculated one from the Open Quantum Materials Database"}, "values": {"net_doping_per_cm3": [1e+18, 1e+19, 1e+20, 1e+21], "seebeck_coefficient_microvolt_per_K": {"300 K": [295, 129, 51, null], "600 K": [278, 219, 99, null], "900 K": [37, 233, 141, null]}, "seebeck_coefficient_with_scattering_by_density_of_states_microvolt_per_K": {"300 K": [230, 71, 10, null], "600 K": [264, 142, 31, null], "900 K": [97, 167, 57, null]}, "seebeck_coefficient_by_axis_microvolt_per_K": {"a": {"300 K": [308, 145, 68, null], "600 K": [44, 246, 123, null], "900 K": [-210, 152, 166, null]}, "b": {"300 K": [295, 131, 59, null], "600 K": [345, 229, 109, null], "900 K": [194, 275, 152, null]}, "c": {"300 K": [293, 124, 37, null], "600 K": [350, 206, 79, null], "900 K": [233, 250, 119, null]}}, "conductivity_over_relaxation_time_1e18_per_ohm_m_s": {"300 K": [0.14, 1.2, 7.4, null], "600 K": [0.14, 0.99, 7.3, null], "900 K": [0.5, 0.97, 6.9, null]}, "conductivity_over_relaxation_time_by_axis_1e18_per_ohm_m_s": {"a": {"300 K": [0.058, 0.54, 5.1, null], "600 K": [0.098, 0.53, 5.2, null], "900 K": [0.64, 0.69, 5.2, null]}, "b": {"300 K": [0.11, 0.91, 6.6, null], "600 K": [0.11, 0.8, 6.6, null], "900 K": [0.32, 0.8, 6.4, null]}, "c": {"300 K": [0.24, 2.1, 11, null], "600 K": [0.22, 1.6, 10, null], "900 K": [0.54, 1.4, 9.2, null]}}, "undoped_seebeck_coefficient_microvolt_per_K": {"300 K": 95, "600 K": 2, "900 K": -20}, "undoped_seebeck_coefficient_with_scattering_by_density_of_states_microvolt_per_K": {"300 K": 383, "600 K": 144, "900 K": 62}, "undoped_seebeck_coefficient_by_axis_microvolt_per_K": {"a": {"300 K": -501, "600 K": -325, "900 K": -250}, "b": {"300 K": 369, "600 K": 196, "900 K": 150}, "c": {"300 K": 535, "600 K": 292, "900 K": 207}}, "undoped_conductivity_over_relaxation_time_1e18_per_ohm_m_s": {"300 K": 0.0011, "600 K": 0.09, "900 K": 0.49}, "undoped_conductivity_over_relaxation_time_by_axis_1e18_per_ohm_m_s": {"a": {"300 K": 0.0013, "600 K": 0.12, "900 K": 0.7}, "b": {"300 K": 0.00069, "600 K": 0.053, "900 K": 0.3}, "c": {"300 K": 0.0014, "600 K": 0.098, "900 K": 0.48}}, "undoped_carriers_of_each_sign_per_cm3": {"300 K": 4800000000000000.0, "600 K": 4.5e+17, "900 K": 2.8e+18}, "fermi_level_below_the_valence_band_top_eV": {"300 K": [-0.02, 0.06, 0.24, null], "600 K": [-0.1, 0.02, 0.23, null], "900 K": [-0.14, -0.04, 0.2, null]}, "conductivity_mass_in_electron_masses": {"300 K": [0.21, 0.24, 0.38, null], "600 K": [0.27, 0.29, 0.39, null], "900 K": [0.32, 0.33, 0.41, null]}, "seebeck_mass_in_electron_masses": {"300 K": [0.21, 0.23, 0.37, null], "600 K": [0.25, 0.27, 0.38, null], "900 K": [0.31, 0.32, 0.4, null]}, "highest_power_factor_over_relaxation_time_1e10_W_per_m_K2_s": {"300 K": 2.2, "600 K": 7.7, "900 K": 15}, "doping_at_that_power_factor_per_cm3": {"300 K": 2e+20, "600 K": 2e+20, "900 K": 2e+20}, "seebeck_coefficient_at_that_power_factor_microvolt_per_K": {"300 K": 43, "600 K": 76, "900 K": 101}, "with_a_coefficient_of_at_least_100_microvolt_per_K": {"highest_power_factor_over_relaxation_time_1e10_W_per_m_K2_s": {"300 K": 2.0, "600 K": 7.0}, "doping_at_that_power_factor_per_cm3": {"300 K": 9e+18, "600 K": 9e+19}, "seebeck_coefficient_at_that_power_factor_microvolt_per_K": {"300 K": 136, "600 K": 101}}, "gap_of_these_bands_eV": 0.35}, "ground_state": {"method": "r²SCAN+rVV10", "program": "dft", "energy_above_hull_meV_per_atom": 0, "magnetic_order": "none"}, "notes_on_the_results": {"notes": ["The bands are r²SCAN's, corrected by a fit to HSE06's own levels at 42 k-points. Near the edges the fit misses a point that is left out of it by about 4 meV, on average.", "The bands have a gap of 0.35 eV, against a gap of 0.25 eV in r²SCAN with spin–orbit coupling.", "Within 0.3 eV of their top, the valence bands have maxima at Γ (one valley) and at Γ (one valley, 0.23 eV lower).", "The sums count the calculated bands' states within 1.2 eV of the band edges, with BoltzTraP2's limit on the Fermi function's argument (fd._FD_XMAX) set to 60. For the second set, our script finds the mean squared velocity at each energy in bins of 0.005 meV, on up to eight randomly shifted k-meshes.", "BoltzTraP2 interpolated the bands from 497 k-points that symmetry leaves distinct, and misses further points near the edges by about 1 meV. The crystal's lattice planes lie up to 8.8 Å apart, so each k-point near a band edge was put on a line of 16 across the zone, at right angles to those planes. As a check, the sums were repeated with lines of half as many, and with a Fourier series that is smoother from one line to the next, each time with other random shifts. That changes the given tables of Seebeck coefficients and conductivities by 2% or less, with a coefficient's size taken as at least 86 μV/K and at most 500.", "The undoped crystal's own electrons and holes change the coefficient by 10 μV/K or more up to 10¹⁸ per cm³ at 600 K and up to 10¹⁹ at 900 K, and the second set's often at heavier doping and lower temperature too. Those values hang on the gap, and on giving electrons and holes the same relaxation time.", "The undoped values hang on the gap, and the coefficient above all on the assumption that electrons and holes have the same relaxation time. At 900 K the two sets disagree even in its sign, so the bands alone don't settle it. At 300 K they hold only for a perfect crystal, since a real one's defects can outnumber so few carriers.", "A null Seebeck coefficient at one doping is where the Fermi level would lie over 0.5 eV beyond the gap, which wasn't calculated.", "The highest power factor is sought among the dopings of 10¹⁷ to 10²¹ per cm³ that give the coefficient the carriers' own sign, and leave the Fermi level within 0.5 eV of the gap. At 300 and 600 K its coefficient is under 100 μV/K in size, so the carriers' own conduction of heat would leave a poor thermoelectric."]}, "run_times": {"this_property": ["r²SCAN single point, 2 runs (10 atoms): 13 s (36 k-points) and 30 s (160 k-points) on 4 vCPUs (AMD EPYC).", "r²SCAN single point with band energies (10 atoms, 120 k-points, bands at 102 k-points): 26 s on 16 vCPUs (AMD EPYC).", "r²SCAN single point with band energies, 4 runs (10 atoms, 120 k-points): from 22 s (bands at 14 k-points) to 30 s (bands at 23 k-points) on 4 vCPUs (AMD EPYC), summing to 1.7 min.", "r²SCAN+SOC single point with band energies, 6 runs (10 atoms, 60 k-points): from 12 s (bands at 12 k-points) to 43 s (bands at 60 k-points) on 16 vCPUs (AMD EPYC), summing to 2.7 min.", "Gaussian-process model of a hybrid's correction to the bands, 3 runs: 1 to 2 s each on 4 vCPUs (AMD EPYC), summing to 4 s.", "HSE06+SOC single point with band energies, 4 runs (10 atoms, 36 k-points, light settings): from 84 s (bands at 6 k-points) to 2.2 min (bands at 9 k-points) on 32 vCPUs, summing to 7.5 min.", "r²SCAN+SOC single point with band energies, 3 runs (10 atoms, 60 k-points, bands at 113 k-points): 3.1 to 3.4 min each on 16 vCPUs (Intel Xeon), summing to 9.7 min.", "BoltzTraP2, band interpolation and Boltzmann transport, 3 runs (10 atoms, 12 bands): from 26 s to 36 s (both of those: 497 irreducible k-points) on 4 vCPUs (AMD EPYC), summing to 96 s.", "BoltzTraP2, band interpolation and search for valleys (10 atoms, 12 bands, 164 irreducible k-points): 9 s on 4 vCPUs (AMD EPYC).", "Together these used 7.7 vCPU-hours."]}}